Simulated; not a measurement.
{"formula": "Cs2CuAuBr2Cl4", "space_group": "I4/mmm", "property": "refractive index and optical absorption", "method": {"name": "r²SCAN+rVV10 by independent particles, moved to HSE06's gap, without excitons, local fields, phonons or spin–orbit coupling", "program": "dft"}, "notes": ["If this gap lies between the filled and the empty d levels of Au and Cu, HSE06 may overstate it, since in pyrite it sets such levels over 1 eV farther apart than GW does (Zhang and Jiang, 2021, Front. Chem. 9, 747972). The onsets would then be too high, and the index too low.", "Coordinates of k are in the reciprocal axes of the conventional cell.", "The remaining notes are on the crystal's structure and ground state.", "r²SCAN binds monovalent Cu in halides too weakly against divalent Cu and the metal, by 0.3 to 0.5 eV for each Cu atom in our tests against measurement. So it makes the real CuCl, CuBr and CuI unstable, and halides with less Cu too stable.", "r²SCAN+rVV10 puts Cu's and Ag's filled d levels too high, so such a compound's gap is typically 1 to 2 eV too narrow, and can close."], "caution": "Some of these results are doubtful; see the notes after them.", "values": {"refractive_index_at_long_wavelengths": 3.03, "electronic_permittivity": 9.68, "refractive_index_at_589_nm": 1.41, "refractive_index_at_589_nm_by_polarisation": {"across c": 1.06, "along c": 2.13}, "birefringence_at_long_wavelengths": 1.512, "birefringence_at_589_nm": 1.073, "abbe_number": null, "onset_of_direct_absorption_at_1_per_μm_eV": 0.93, "onset_above_band_gap_eV": 0.06, "onset_of_direct_absorption_at_10_per_μm_eV": 0.99, "direct_absorption_at_589_nm_per_μm": 34, "efficiency_of_an_ideal_solar_cell_0.5_μm_thick_by_direct_absorption_percent": 28.0}, "structure": {"cell": {"a": 7.201, "c": 11.006}, "sites": [["Cs", "4d", 0, 0.5, 0.25], ["Cu", "2a", 0, 0, 0], ["Au", "2b", 0, 0, 0.5], ["Br", "4e", 0, 0, 0.2089], ["Cl", "8h", 0.2677, 0.2677, 0]], "relaxed_in": "r²SCAN+rVV10", "starting_structure": "a calculated one from the Open Quantum Materials Database"}, "ground_state": {"method": "r²SCAN+rVV10", "program": "dft", "energy_above_hull_meV_per_atom": 30, "magnetic_order": "none"}, "notes_on_the_results": {"notes": ["The shift to HSE06's gap, of 0.49 eV, is probably set by d or f levels. It would then be false for the other transitions, and this spectrum far from the real one.", "Every transition is moved up by 0.49 eV, which makes the least direct gap 0.93 eV, as in HSE06. The band gap in HSE06 is 0.87 eV, and without phonons nothing is absorbed between the two.", "The transition across r²SCAN+rVV10's least direct gap, at a point near k = (0.44, 0, 0), is allowed: its Kane energy 2|p|²/m is 1.63 eV, as a mean over polarisations (2.4 across c and 0.00 along c).", "Some polarisation reaches 1 per μm at 0.93 eV, and at 1.39 eV all of them do, a spread of 0.46 eV. By axis, it is first reached at 0.93 eV across c and 1.39 eV along c.", "Up to 8 eV, the mean ε₂, smoothed by 0.1 eV, has peaks of 14 at 1.2 eV, 1.9 at 3.1 eV, 0.64 at 4.0 eV and 2.5 at 5.4 eV.", "Light of 589 nm lies above the direct gap, so the index there is the real part of a complex one, which we haven't tested and which can change fast with the wavelength. The mean index doesn't rise from 656 nm to 486, where it is 1.75 and 1.10, so it has no Abbe number.", "The mean indices, the absorption, its onsets and the efficiency are from n and k averaged over the three principal polarisations, whose permittivities are the eigenvalues of the complex tensor. The electronic permittivity is the mean of those eigenvalues in the static limit, and so needn't be the mean index squared. At 589 nm the three polarisations have indices of 1.06, 1.06 and 2.13, and coefficients 4πk/λ of 50, 50 and 3.4 per μm. Where the polarisations differ much, a real film or powder can be far from their mean, depending on its grains' size and orientation. Strong transitions at lower photon energies push at least one polarisation's ε₁ near or below zero there. Local fields and those transitions' lifetimes would move and weaken that resonance, so the values at this wavelength are only rough.", "Sunlight (AM1.5G) offers 52.1 mA/cm² above the band gap of 0.87 eV, of which a film 500 nm thick on a mirror, with no reflection at its front, absorbs 51.7 by direct transitions. With only the radiative loss of a perfect absorber with that gap, a film's efficiency would be 28.0%. That is as uncertain as the absorption near the edge.", "The shift exceeds the gap that it corrects, so the strength of the absorption near the edge is uncertain. If p, d or f levels of Au form a band edge, spin–orbit coupling mixes them, which can shrink the spread between polarisations.", "Spin–orbit coupling, which is left out, widens the band gap by 0.05 eV, but hardly changes the least direct one.", "The onsets share the error of HSE06's gap. In our one test on a compound with trivalent Cu, Ag or Au, the mixed-valent AgO, HSE06's gap was a few tenths of an eV narrower than the measured one. But that measurement is probably of its wider, direct gap, so the test may show no error. HSE06 often overstates other metals' gaps between d levels."], "on_the_method": {"known_error": "In our test on pyrite, in which so large a shift was set by d levels, this method put the edge of absorption over 1 eV too high."}}, "run_times": {"this_property": ["HSE06 single point with band energies (10 atoms, 75 k-points, bands at 4 k-points): 41 s on 16 vCPUs (Intel Xeon).", "HSE06 single point (10 atoms, 75 k-points): 25 s on 16 vCPUs (Intel Xeon).", "r²SCAN+rVV10 single point with independent-particle optics (10 atoms, 5×5×5 k-mesh, 100 bands, k·p interpolation between the k-points): 49 s on 4 vCPUs (Intel Xeon).", "r²SCAN+rVV10 single point with independent-particle optics (10 atoms, 5×5×5 k-mesh, 1 k-point for the optics, 14 empty bands): 41 s on 4 vCPUs (Intel Xeon).", "Together these used 24 vCPU-minutes."]}}